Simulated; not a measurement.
{"formula": "CuScSb2S5", "space_group": "Cmc2_1", "property": "point defect", "of": {"defect": "S vacancy", "site": ["S", "4a", 0, 0.1524, 0.4346]}, "method": {"name": "DD-RSH-CAM supercell at one k-point, with the atoms held where r²SCAN+rVV10 left them after a search in PBEsol, and corrected for its size", "program": "VASP 6.6.1, with our DFT code for the band gap and the permittivities, and pydefect 0.10.1 for the correction", "known_error": "Seven anion vacancies' levels were 0.2 eV from measured ones on average."}, "notes": ["Charges from +2 to 0 were calculated, in a supercell of 54 atoms whose images lie 10.6 Å apart. There, at one mean-value k-point, away from Γ, VASP relaxed nine defect structures with PBEsol, and then, with r²SCAN+rVV10, the best at each charge that the defect held. A relaxation stops, often at its first step in the second functional, once it is predicted to gain under 4 meV more in the first or 8 meV in the second, and that gain is counted. One that runs out of steps may have up to 50 meV left. The size correction (after Kumagai and Oba) uses a static permittivity of 13 to 40 by axis. Of three sites it is on the one that is lowest at a charge of +2, by 0.33 and 0.41 eV in PBEsol. Its other charges were started only there, and on another site its levels may differ. Of the five sites that S has, only three were calculated.", "The remaining notes are on the crystal's structure and ground state.", "r²SCAN+rVV10 puts Cu's and Ag's filled d levels too high, so such a compound's gap is typically 0.6 to 1.1 eV too narrow, and can close."], "caution": "Some of these results are doubtful; see the notes after them.", "structure": {"cell": {"a": 3.777, "b": 17.925, "c": 11.718}, "sites": [["Cu", "4a", 0, 0.0737, 0], ["Sc", "4a", 0, 0.2997, 0.4495], ["Sb", "4a", 0, 0.3491, 0.7845], ["Sb", "4a", 0, 0.4123, 0.1866], ["S", "4a", 0, 0.0058, 0.163], ["S", "4a", 0, 0.1524, 0.4346], ["S", "4a", 0, 0.189, 0.0922], ["S", "4a", 0, 0.2115, 0.795], ["S", "4a", 0, 0.4412, 0.395]], "relaxed_in": "r²SCAN+rVV10", "starting_structure": "a calculated one from the Alexandria database"}, "values": {"host_band_gap_eV": 1.68, "stable_charges": [2, 0], "further_charges_may_be_stable": true, "transition_levels": [{"charges": "+2/0", "above_valence_band_eV": 0.96, "below_conduction_band_eV": 0.73}]}, "ground_state": {"method": "r²SCAN+rVV10", "program": "our DFT code", "energy_above_hull_meV_per_atom": 16, "magnetic_order": "none"}, "notes_on_the_results": {"notes": ["VASP then ran DD-RSH-CAM on three of the defect's structures and on the perfect cell, with the atoms held. Those are the states that were stable in r²SCAN or might become so, and the hybrid hasn't tested any other charge. The valence-band top is the perfect cell's highest level, moved by r²SCAN's step from its k-point to the true top, and the gap of 1.7 eV is DD-RSH-CAM's by our DFT code. These values leave out spin–orbit coupling, which narrows the ground state's gap by 0.02 eV. DD-RSH-CAM's share of exact exchange falls from 100% at short range to 11% at long range, which is the inverse of the crystal's electronic permittivity, and is half way between at 0.4 Å. In our tests DD-RSH-CAM gives Cu₂O its measured gap, but makes those of CuCl, CuBr and CuI 0.5 to 0.8 eV too wide.", "As the Fermi level rises through the gap, the defect's charge goes from +2 to 0. (+2/0) lies 0.96 eV above the valence-band top and 0.73 eV below the conduction-band bottom. It takes more than one electron at once (negative U), and there the charge +1 lies 0.31 eV higher. No negative state was found to be stable in the gap.", "Counting from the valence-band top, the study from r²SCAN+rVV10's energies, in HSE06's gap of 1.6 eV, has (+2/0) at 0.70 eV. That puts (+2/0) 0.87 eV below HSE06's conduction-band bottom.", "At a charge of +2, its 2 nearest Sb (at first 2.58 Å away) move about 0.35 Å outwards, and its nearest Sc (at first 2.65 Å away) moves about 0.2 Å outwards. At a charge of 0, its 2 nearest Sb (at first 2.58 Å away) move about 0.25 Å inwards, and its nearest Sc (at first 2.65 Å away) moves about 0.1 Å outwards.", "No run was made at a negative charge, since the search stops where PBEsol shows no level of the defect's own for more electrons, so such a state isn't ruled out. Not every starting structure settled in the search for a distortion that traps an electron at a charge of +2, so a lower state at a charge of +1 may have been missed."]}, "run_times": {"this_property": ["Our DFT code, r²SCAN DFPT permittivity and Born charges with their ground state (18 atoms, 81 k-points, further k-points of its own for the field's response): 1.9 min on 16 vCPUs (Intel Xeon).", "Our DFT code, RPA@r²SCAN dielectric matrix at one q-point with its ground state (18 atoms, 3 k-points, 1,655 empty bands, 150 eV screening cutoff): 2.4 min on 16 vCPUs (Intel Xeon).", "Our DFT code, DD-RSH-CAM single point (18 atoms, 60 k-points): 3.6 min on 32 vCPUs (Intel Xeon).", "Our DFT code, DD-RSH-CAM's screened stand-in single point with band energies (18 atoms, 60 k-points, bands at 2 k-points): 4.3 min on 32 vCPUs (Intel Xeon).", "Our DFT code, r²SCAN single point, 2 runs (18 atoms): 16 s (24 k-points) and 47 s (120 k-points) on 4 vCPUs (AMD EPYC).", "Our DFT code, r²SCAN single point with band energies, 2 runs (18 atoms, 81 k-points): 16 s (bands at 16 k-points) and 26 s (bands at 86 k-points) on 16 vCPUs (AMD EPYC).", "Our DFT code, HSE06 single point with band energies (18 atoms, 60 k-points, bands at 2 k-points): 2.4 min on 32 vCPUs (Intel Xeon).", "Our DFT code, r²SCAN single point with band energies (18 atoms, 81 k-points, bands at 4 k-points): 25 s on 4 vCPUs (Intel Xeon).", "Our DFT code, r²SCAN DFPT Γ-point phonons, permittivity and Born charges with their ground state (18 atoms, 81 k-points, further k-points of its own for the field's response): 2.3 min on 16 vCPUs (Intel Xeon).", "pydefect, finite-size charge corrections, 13 runs: 2 to 4 s each on 4 vCPUs, summing to 33 s.", "Its runs, timed or not, include those on the perfect crystal, and the semilocal search for the defect's structures."]}}